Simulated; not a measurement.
{"fragment": "TiCl3", "formula": "TiCl3", "face": "Ti₅Si₃(0001)", "about": "Part of a network of reactions for the thermal atomic layer deposition of Ti5Si3 on itself. The slab was cut from the crystal at rev-vdW-DF2's lattice (a = 7.444, c = 5.105 Å), and is 7.7 Å thick, with its lowest 53% of atoms held and Si and Ti outermost. In rev-vdW-DF2 it had the lowest surface energy of 13 endings of 3 low-index faces that aren't polar, each in its smallest cell, at chemical potentials midway between those of the film's equilibria with its two neighbouring solids. It's a magnet in rev-vdW-DF2, with up to 0.3 μB on an atom, and the learned potentials that proposed its structures take no spin. In rev-vdW-DF2's tests of this slab with Cl, CO and an adatom, a finer k-mesh than the energies' moved an energy of adsorption by up to 0.005 eV (0.2%), and more held layers by 0.08 eV (3.8%), where the percentages are of those energies' mean size. The moments lie in the slab's held underside, and the calculated crystal has none. They vary by a few μB a cell with the method and the k-mesh, at little cost in energy. r²SCAN+rVV10 would make the clean slab a stronger magnet, and 10 meV an atom lower than without spin, but that state isn't used.", "method": "Plane-wave PAW DFT. rev-vdW-DF2 made the structures and vibrations, from starts that learned potentials proposed, and r²SCAN+rVV10, optB88-vdW and RPBE are single points on those structures. optB88-vdW is close kin to rev-vdW-DF2, so their agreement shows little, and RPBE has no dispersion, so it binds large fragments too weakly. A star marks what is adsorbed. Each fragment is alone in its cell on a clean face, where a film that grows is crowded and rough. Energies are electronic, with no zero-point energy unless they say so. The slab is Ti54Si36, with its lowest 48 atoms held, in a cell of 1.44 nm² by 22.5 Å, with a dipole correction. Its k-mesh is 2×2 shifted for structures and 3×3 shifted for energies, which are extrapolated from a Gaussian smearing of 0.2 eV. Each energy had a search for lower electronic states. rev-vdW-DF2's also tested for a magnet, and the other methods have spin only where it found one. Free molecules and solids were relaxed in rev-vdW-DF2 too, in cells and meshes of their own, and each method has one cutoff for them and the slab. Atoms count as bonded within 1.22 times the sum of their covalent radii plus 0.1 Å, and hollows of different stacking aren't told apart. Wavenumbers are with the slab held still, so by the reduced mass the stretch of a bond to one of its atoms is too low, by up to about half where that atom is much the lighter.", "search": "The learned potential PET-MAD relaxed 112 starts, which were made by docking it at random sites. It then tried 64 changes to the lowest. Another learned potential relaxed 144 more starts. DFT relaxed 2 of the proposed structures.", "known_errors": ["Against 9 binding energies of H, O and small molecules on Ru, Rh and Ir, derived from measurements, the mean absolute error was 0.33 eV (29% of the mean size) in rev-vdW-DF2, 0.49 (43%) in r²SCAN+rVV10, 0.33 (29%) in optB88-vdW and 0.29 (25%) in RPBE. In rev-vdW-DF2, all of them were too strong. RPBE's error is mostly that of NH₃ and two alkanes, which it binds too weakly or not at all. In rev-vdW-DF2, 7 differences between them of over 0.2 eV (0.61 on average) were 25% off, and 100% had the right sign. So rev-vdW-DF2 missed our pass mark (0.2 eV and 25%, with differences under 50% off and 85% right in sign). Trends between faces are barely tested. No measured case had a halogen, a precursor or a large ligand, or was on Mo or a compound.", "In all 26 whole reactions that were checked against tabulated enthalpies (of metal halides, carbonyls and RuO₄), all four methods put the way from the gaseous precursor to the film too far uphill, by a mean 1.6 to 1.9 eV a molecule (47% to 57% of the mean size). Their spread doesn't show this error, and how it's shared among the steps is unknown.", "A random 75 early fragments were searched again, about three times as hard and from another seed. In rev-vdW-DF2 that found a state over 0.1 eV lower (3% of a mean formation energy) in 6 of them, by at most 0.8 eV. The larger ones among them had had about 50 to 65 starts on PET-MAD, where later ones have 112."], "first_starts_that_became_something_else_on_PET-MAD": {"TiCl2* + Cl*": 12}, "adsorption_energy_eV": {"reaction": "TiCl3(g) → TiCl3*", "unpaired_electrons_in_the_gas": 1, "rev-vdW-DF2": -4.34, "r²SCAN+rVV10": -4.35, "optB88-vdW": -4.25, "RPBE": -2.93, "range": "1.42 eV, 36% of their mean size (0.10 eV without RPBE)", "signs": "agree"}, "formation_energy_eV": {"reaction": "Ti(solid) + 3 HCl(g) → TiCl3* + 1.5 H2(g)", "rev-vdW-DF2": -7.01, "r²SCAN+rVV10": -7.39, "optB88-vdW": -7.16, "RPBE": -5.76, "range": "1.63 eV, 24% of their mean size (0.38 eV without RPBE)", "signs": "agree"}, "desorption": {"about": "Whole, by detailed balance with an ideal gas, assuming that every collision sticks with no barrier, on 15 sites a nm². It may react sooner. The adsorbate's atoms vibrate harmonically on a rigid slab, with imaginary modes and those under 50 cm⁻¹ raised to that, which understates the entropy of what is loosely bound.", "°C": [200, 300, 400], "rev-vdW-DF2_zero_point_change_on_adsorbing_eV": 0.02, "free_energy_of_adsorption_at_10_Pa_eV": {"rev-vdW-DF2": [-2.94, -2.66, -2.39], "r²SCAN+rVV10": [-2.95, -2.67, -2.4], "optB88-vdW": [-2.85, -2.57, -2.29], "RPBE": [-1.53, -1.25, -0.98]}, "log10_rate_constant_per_s": {"rev-vdW-DF2": [-27.5, -19.6, -14.1], "r²SCAN+rVV10": [-27.6, -19.7, -14.2], "optB88-vdW": [-26.5, -18.8, -13.4], "RPBE": [-12.5, -7.3, -3.6], "range": [15.1, 12.4, 10.6], "range_without_RPBE": [1.1, 0.9, 0.8]}}, "in_rev-vdW-DF2": {"bonded": "Ti to 3 Si and 4 Ti; Cl to 1 Ti (×3)", "bonds_to_the_slab_Å": {"Ti1–Ti(s)": [2.63, 3.12, 3.12, 3.12], "Ti1–Si(s)": [2.79, 2.79, 2.79], "Cl2–Ti(s)": [2.44], "Cl3–Ti(s)": [2.44], "Cl4–Ti(s)": [2.44]}, "own_bonds_Å": {"Ti1–Cl2": 2.43, "Ti1–Cl3": 2.43, "Ti1–Cl4": 2.43}, "bader_charge_e": -0.58, "bader_charges_e": {"Ti1": 1.38, "Cl2": -0.65, "Cl3": -0.65, "Cl4": -0.65}, "work_function_eV": {"clean": 4.54, "with_it": 4.78}, "d_band_centre_of_the_bonded_atoms_when_clean_eV": 1.02, "moment_of_the_cell_μB": {"clean": 2.07, "with_it": 0.88}, "largest_move_of_a_slab_atom_Å": 0.24, "wavenumbers_cm-1": "77 79 79 97 98 169 171 180 180 272 283 283", "poses_and_their_eV_above_it_on_the_structures_mesh": [["Ti to 3 Si and 4 Ti; Cl to 1 Ti (×3)", 0.0], ["Ti to 1 Si and 3 Ti; Cl to 1 Ti (×3)", 0.62]], "structure_Å": "Ti1 0.00 0.00 1.39; Cl2 -2.03 0.88 2.40; Cl3 0.25 -2.19 2.40; Cl4 1.77 1.32 2.40; Ti(s) 0.00 0.00 -1.24; Ti(s) 2.15 1.81 0.04; Ti(s) 0.49 -2.76 0.04; Ti(s) -2.64 0.96 0.04; Si(s) 2.15 -0.85 -0.16; Si(s) -1.81 -1.44 -0.16; Si(s) -0.34 2.29 -0.16"}, "doubts": ["Some of these results are doubtful; see the notes after them."], "notes_on_the_results": {"doubts": ["It has no spin in r²SCAN+rVV10, which would make the slab a stronger magnet. Its energy includes rev-vdW-DF2's change with spin less the clean slab's, of -0.03 eV.", "It had the program's warning on its electronic state: changed order, unconfirmed state."]}, "run_times": ["a search for a fragment's poses with the learned potential PET-MAD (94 atoms): 758 s on 16 vCPUs (Intel Xeon).", "relaxations with a learned potential, and not DFT (94 atoms): 11 s on one shared H100.", "rev-vdW-DF2 relaxation of a slab, 3 runs (90 to 94 atoms): 360 to 1,597 s each on 16 vCPUs (AMD EPYC, Intel Xeon).", "rev-vdW-DF2 single point on a slab, with a search for lower electronic states, 5 runs (90 to 94 atoms): 67 to 9,890 s each on 16 vCPUs (AMD EPYC, Intel Xeon).", "r²SCAN+rVV10 single point on a slab, with a search for lower electronic states, 2 runs (90 to 94 atoms): 174 to 187 s each on 16 vCPUs (AMD EPYC).", "optB88-vdW single point on a slab, with a search for lower electronic states, 2 runs (90 to 94 atoms): 1,603 to 2,548 s each on 16 vCPUs (Intel Xeon).", "RPBE single point on a slab, with a search for lower electronic states, 2 runs (90 to 94 atoms): 799 to 1,520 s each on 16 vCPUs (AMD EPYC).", "rev-vdW-DF2 force constants of an adsorbate by finite differences in the DFT code (94 atoms): 3,324 s on 16 vCPUs (Intel Xeon)."]}